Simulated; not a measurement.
{"formula": "Zn3GaAlSe6", "space_group": "R3", "property": "point defect", "of": {"defect": "Al on Ga's site"}, "method": {"name": "HSE06 supercell at one k-point, with the atoms held where r²SCAN left them after a search in PBEsol, and corrected for its size", "program": "VASP 6.6.1, with our DFT code for the band gap and the permittivities, and pydefect 0.10.1 for the correction", "known_error": "This sort of defect wasn't checked systematically, but donors' levels deeper than 0.1 eV were 0.3 eV from measured ones on average, and anion vacancies' 0.5 eV; it binds localised holes less deeply than our study in r²SCAN, by up to 2 eV in the widest gaps."}, "notes": ["Charges from +2 to −2 were calculated, in a supercell of 55 atoms whose images lie 10.2 Å apart. There, at one mean-value k-point, away from Γ, VASP relaxed 16 defect structures with PBEsol, and then, with r²SCAN, the best at each charge that the defect held. A relaxation stops, often at its first step in the second functional, once it is predicted to gain under 4 meV more in the first or 8 meV in the second, and that gain is counted. One that runs out of steps may have up to 50 meV left. The size correction (after Kumagai and Oba) uses a static permittivity of 9.0 to 9.7 by axis.", "An electron that might trap itself beside it wasn't sought. Only the nearest neighbours are listed, so longer bonds may be left out.", "The remaining notes are on the crystal's structure and ground state.", "The gap in r²SCAN is typically 20 to 30% too narrow, by our tests."], "caution": "Some of these results are doubtful; see the notes after them.", "values": {"host_band_gap_eV": 2.58, "stable_charges": [0], "transition_levels": []}, "structure": {"cell": {"a": 6.867, "c": 19.354}, "sites": [["Zn", "9b", 0.0057, 0.3154, 0], ["Ga", "3a", 0, 0, 0.1647], ["Al", "3a", 0, 0, 0.5006], ["Se", "3a", 0, 0, 0.2907], ["Se", "3a", 0, 0, 0.6261], ["Se", "3a", 0, 0, 0.9478], ["Se", "9b", 0.0005, 0.3363, 0.127]], "relaxed_in": "r²SCAN", "starting_structure": "a calculated one, made by putting other elements into a structure from the Materials Project or the Crystallography Open Database and relaxing it with the learned potential PET-OMat"}, "ground_state": {"method": "r²SCAN", "program": "our DFT code", "energy_above_hull_meV_per_atom": 22, "magnetic_order": "none"}, "notes_on_the_results": {"notes": ["VASP then ran HSE06 on four of the defect's structures and on the perfect cell, with the atoms held. Those are the states that were stable in r²SCAN or might become so, and the hybrid hasn't tested any other charge. The valence-band top is the perfect cell's highest level, moved by r²SCAN's step from its k-point to the true top, and the gap of 2.6 eV is HSE06's by our DFT code.", "The defect is neutral at every Fermi level, with no level found in the gap. No positive state was found to be stable in the gap (though the crossing (+1/0) lies only 0.23 eV inside the valence band). No negative state was found to be stable in the gap (though the crossing (0/−1) lies only 0.41 eV inside the conduction band).", "Counting from the valence-band top, the study from r²SCAN's energies, in the same gap, has (+1/0) at 0.11 eV. That study's energy at a charge of +1 isn't plain r²SCAN's, whose self-interaction tends to spread a carrier. The trapped hole's energy is taken from its orbital, as calculated in the same structure without that carrier.", "At a charge of 0, it has 4 Se at 2.41 Å, where Ga had 4 Se at 2.42 Å.", "HSE06 often makes so wide a gap too narrow, by a few tenths of an eV or, in the widest, by over 2 eV, so levels may lie further from one edge or both than is given, and one just inside the true gap may be missed."]}, "run_times": {"this_property": ["Our DFT code, r²SCAN single point (11 atoms, 50 k-points): 6 s on 4 vCPUs (AMD EPYC).", "Our DFT code, HSE06 single point with band energies (11 atoms, 50 k-points, bands at 2 k-points): 2.1 min on 16 vCPUs (Intel Xeon).", "Our DFT code, r²SCAN single point with band energies (11 atoms, 81 k-points, bands at 4 k-points): 8 s on 4 vCPUs (AMD EPYC).", "Our DFT code, r²SCAN DFPT Γ-point phonons, permittivity and Born charges with their ground state (11 atoms, 4×4×4 k-mesh, further k-points of its own for the field's response): 84 s on 16 vCPUs (AMD EPYC).", "pydefect, finite-size charge corrections, 20 runs: 2 to 3 s each on 4 vCPUs, summing to 44 s.", "Its runs, timed or not, include those on the perfect crystal, and the semilocal search for the defect's structures."]}}